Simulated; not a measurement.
{"formula": "Ba2MgMo4(P2O7)4", "space_group": "P1", "property": "relaxed structure and formation energy", "method": {"name": "r²SCAN+U (U = 2.7 eV on Mo)", "program": "dft", "known_error": "On oxides and halides with a U in our tests, it missed measured formation enthalpies by 0.03 eV per atom and volumes by 1% on average. Its competing phases and elements may have used any of our builds. Put on one zero, their energies agreed within 0.13 meV per atom in nine of ten, but about one magnetic run in fifty ended in another state."}, "notes": ["DFT took every step of the relaxation. No distortion of lower symmetry was looked for, except any that an order of spins or orbitals brings, so the crystal may be unstable against one.", "The hull is built from a list of measured and predicted phases of these elements, in the same method. Most of those were relaxed by a learned potential and then loosely by DFT, which in a few left the potential's cell as it was.", "The energies of the metals with a U, and of O₂, F₂ and Cl₂, each have a shift that is fitted to measured formation enthalpies.", "A label such as Ba1 counts that element's sites, in the structure's order.", "The gap in r²SCAN+U may be too narrow, but a U on Mo or W can also open a gap in a crystal that is really a metal.", "r²SCAN+U can choose the wrong magnetic order, or give one to a crystal that really has none."], "caution": "Some of these results are doubtful; see the notes after them.", "values": {"formation_energy_eV_per_atom": -2.509, "energy_above_hull_meV_per_atom": 88, "band_gap_eV": 3.1, "gap_is_direct": false, "least_direct_gap_eV": 3.26, "density_g_per_cm3": 3.81, "volume_Å3_per_atom": 13.97, "magnetic_order": "ferrimagnetic", "kind_of_order_is_decided_in_this_method": false, "net_moment_μB_per_formula_unit": 6.0, "dimensions_of_bonding": 3, "is_polar": true, "nearest_neighbours_Å": {"P–O": 1.48, "Mg–O": 1.97, "Mo–O": 2.05, "Ba–O": 2.67}, "neighbours": {"Ba1": "11 O at 2.67 to 3.61 Å [3 more O at 4.00 Å]", "Ba2": "10 O at 2.73 to 3.37 Å [1 more O at 3.68 Å]", "Mg": "5 O at 1.97 to 2.27 Å [distorted MgO₅ trigonal bipyramid]", "Mo1": "6 O (4 at 2.15 to 2.26, 1 at 2.58 and 1 at 2.95 Å)", "Mo2": "6 O (4 at 2.16 to 2.23 and 2 at 2.82 to 2.87 Å)", "Mo3 and Mo4": "6 O at 2.05 to 2.27 Å [MoO₆ octahedron, uneven bonds, angles 76 to 99°]", "P1, P2, P3, P4, P5, P6, P7 and P8": "4 O at 1.48 to 1.69 Å", "O1, O4, O5, O7, O10, O12, O13, O16, O19, O22, O24 and O28": "1 P at 1.50 to 1.54 Å, 1 Mo at 2.09 to 2.23 Å (P–O–Mo 122 to 138°) and 1 Ba at 2.73 to 3.05 Å", "O2, O14 and O15": "2 P at 1.61 to 1.65 Å (125 to 132° apart) and 1 Ba at 3.03 to 3.37 Å", "O3": "1 P at 1.52 Å, 1 Mg at 1.98 Å, 1 Mo at 2.95 Å and 1 Ba at 2.98 Å", "O6, O23 and O25": "1 P at 1.48 to 1.49 Å, 1 Ba at 2.67 to 2.84 Å and 1 Mo at 2.58 to 2.87 Å", "O8 and O27": "1 P at 1.54 to 1.55 Å, 1 Mg at 2.04 to 2.09 Å and 1 Mo at 2.26 to 2.27 Å", "O9": "1 P at 1.58 Å, 1 Mg at 1.97 Å, 1 Mo at 2.16 Å and 1 Ba at 3.61 Å", "O11, O17, O18 and O20": "1 P at 1.50 to 1.51 Å and 1 Mo at 2.05 to 2.10 Å (P–O–Mo 130 to 143°)", "O21": "1 P at 1.53 Å, 1 Mo at 2.10 Å (P–O–Mo 134°) and 1 Ba at 3.32 Å", "O26": "2 P at 1.63 and 1.69 Å (134° apart) and 1 Mg at 2.27 Å"}, "shortest_distances_of_other_pairs_Å": {"Mg–Mo": 3.21, "Ba–P": 3.4, "Ba–Mo": 3.96}, "lowest_mixture_of_other_formulas": [{"formula": "BaMo2(P2O7)2", "space_group": "C2/c", "share_of_atoms": 0.814, "formation_energy_eV_per_atom": -2.575, "structure_is_from": "the Materials Project"}, {"formula": "BaMg3(P2O7)2", "space_group": "P2_1/c", "share_of_atoms": 0.171, "formation_energy_eV_per_atom": -2.937, "structure_is_by_analogy": true}, {"formula": "Mo", "share_of_atoms": 0.015}], "energy_above_that_mixture_meV_per_atom": 88}, "structure": {"cell": {"a": 7.927, "b": 7.99, "c": 10.028, "alpha": 75.96, "beta": 77.59, "gamma": 83.71}, "sites": [["Ba", "1a", 0.0048, -0.01, 0.0119], ["Ba", "1a", 0.4876, 0.4973, 0.5512], ["Mg", "1a", 0.1028, 0.9001, 0.4397], ["Mo", "1a", 0.0041, 0.4783, 0.512], ["Mo", "1a", 0.0073, 0.4811, 0.0274], ["Mo", "1a", 0.4702, 0.0354, 0.2662], ["Mo", "1a", 0.5506, 0.9215, 0.782], ["P", "1a", 0.1967, 0.7777, 0.7352], ["P", "1a", 0.2742, 0.1257, 0.5874], ["P", "1a", 0.2959, 0.6851, 0.2322], ["P", "1a", 0.3635, 0.2203, 0.9583], ["P", "1a", 0.6548, 0.7469, 0.0897], ["P", "1a", 0.7274, 0.2706, 0.8088], ["P", "1a", 0.7572, 0.8614, 0.4764], ["P", "1a", 0.7956, 0.2375, 0.3173], ["O", "1a", 0.0624, 0.718, 0.8638], ["O", "1a", 0.1606, 0.9886, 0.7087], ["O", "1a", 0.173, 0.7327, 0.6015], ["O", "1a", 0.1904, 0.2986, 0.6059], ["O", "1a", 0.1994, 0.3187, 0.9212], ["O", "1a", 0.2159, 0.6947, 0.1102], ["O", "1a", 0.2424, 0.5487, 0.3656], ["O", "1a", 0.2597, 0.0824, 0.4483], ["O", "1a", 0.273, 0.8664, 0.2727], ["O", "1a", 0.3705, 0.04, 0.9281], ["O", "1a", 0.3764, 0.2145, 0.1078], ["O", "1a", 0.3839, 0.7403, 0.7513], ["O", "1a", 0.4589, 0.109, 0.6106], ["O", "1a", 0.5031, 0.6457, 0.2048], ["O", "1a", 0.519, 0.3234, 0.8503], ["O", "1a", 0.5973, 0.8548, 0.4184], ["O", "1a", 0.6293, 0.7405, 0.9468], ["O", "1a", 0.6222, 0.2166, 0.2854], ["O", "1a", 0.6435, 0.9321, 0.1132], ["O", "1a", 0.7294, 0.8152, 0.6334], ["O", "1a", 0.7373, 0.0861, 0.7871], ["O", "1a", 0.772, 0.4047, 0.6713], ["O", "1a", 0.7843, 0.3731, 0.3989], ["O", "1a", 0.8231, 0.6584, 0.1243], ["O", "1a", 0.8198, 0.2792, 0.9214], ["O", "1a", 0.8442, 0.0476, 0.4238], ["O", "1a", 0.914, 0.7512, 0.4178], ["O", "1a", 0.9457, 0.2418, 0.1935]], "relaxed_in": "r²SCAN+U (U = 2.7 eV on Mo)", "before_relaxation": {"source": "a calculated one from the Materials Project", "space_group": "P1", "cell": {"a": 8.024, "b": 8.114, "c": 10.248, "alpha": 76.28, "beta": 77.9, "gamma": 84.68}, "sites": [["Ba", "1a", 0, 0, 0], ["Ba", "1a", 0.4921, 0.4939, 0.541], ["Mg", "1a", 0.1083, 0.891, 0.4437], ["Mo", "1a", 0.0016, 0.4776, 0.5135], ["Mo", "1a", 0.0067, 0.4837, 0.0267], ["Mo", "1a", 0.4744, 0.033, 0.2685], ["Mo", "1a", 0.549, 0.9309, 0.7824], ["P", "1a", 0.1994, 0.7765, 0.7343], ["P", "1a", 0.2741, 0.124, 0.5867], ["P", "1a", 0.2902, 0.6859, 0.2327], ["P", "1a", 0.3657, 0.2223, 0.962], ["P", "1a", 0.6499, 0.7469, 0.0884], ["P", "1a", 0.7252, 0.2817, 0.8097], ["P", "1a", 0.7594, 0.866, 0.4783], ["P", "1a", 0.8017, 0.2364, 0.3164], ["O", "1a", 0.0655, 0.7186, 0.8612], ["O", "1a", 0.16, 0.9862, 0.7047], ["O", "1a", 0.1769, 0.7251, 0.6041], ["O", "1a", 0.1891, 0.2948, 0.6021], ["O", "1a", 0.2023, 0.3198, 0.929], ["O", "1a", 0.2023, 0.7002, 0.1155], ["O", "1a", 0.2391, 0.5478, 0.3629], ["O", "1a", 0.2645, 0.0767, 0.4495], ["O", "1a", 0.2763, 0.8623, 0.2777], ["O", "1a", 0.3682, 0.0463, 0.927], ["O", "1a", 0.3842, 0.2112, 0.1089], ["O", "1a", 0.3853, 0.7469, 0.7509], ["O", "1a", 0.4563, 0.1143, 0.6127], ["O", "1a", 0.4957, 0.6455, 0.1994], ["O", "1a", 0.5191, 0.3292, 0.8553], ["O", "1a", 0.6012, 0.8545, 0.4202], ["O", "1a", 0.6229, 0.7487, 0.9461], ["O", "1a", 0.6238, 0.2166, 0.2926], ["O", "1a", 0.6456, 0.9277, 0.1172], ["O", "1a", 0.73, 0.8331, 0.6327], ["O", "1a", 0.7358, 0.0959, 0.7936], ["O", "1a", 0.7648, 0.4105, 0.671], ["O", "1a", 0.798, 0.3697, 0.3977], ["O", "1a", 0.8143, 0.6539, 0.1208], ["O", "1a", 0.8247, 0.2977, 0.9149], ["O", "1a", 0.8532, 0.0474, 0.4172], ["O", "1a", 0.912, 0.7496, 0.4282], ["O", "1a", 0.9435, 0.2435, 0.1897]]}}, "notes_on_the_results": {"notes": ["The lowest orders that were compared lie within 1 meV per magnetic atom of each other, so in this method the crystal would order only below about 10 K, if at all, unless other pairs of spins couple more strongly.", "Through its 11 O, Ba1 shares faces with 2 Mo, edges with 5 P, and corners with 1 Mg, 4 Mo and 2 P. Through its 10 O, Ba2 shares a face with 1 Mo, edges with 1 Mo and 4 P, and corners with 1 Mg, 3 Mo and 4 P. Through its 5 O, Mg shares edges with 2 Mo and 1 P, and corners with 2 Ba and 4 P. Through its 6 O, each Mo shares faces with 0 to 2 Ba, edges with 0 to 1 Ba and 0 to 1 Mg, and corners with 0 to 4 Ba and 6 P. Through its 4 O, each P shares edges with 0 to 2 Ba and 0 to 1 Mg, and corners with 0 to 2 Ba, 0 to 1 Mg, 3 Mo and 1 P (P–O–P 125 to 134°).", "Started from a learned potential's guess instead, DFT ends with 31 of the 43 atoms over 0.15 Å from the places that are given, by up to 0.79 Å for O, in a cell that is strained by up to 9%, and with other spins. That is 920 meV higher for all 43 atoms together, or 21 meV per atom.", "The formation energy is relative to bcc Ba, hcp Mg, Mo's fitted energy, black P (measured enthalpies usually start from red P or else from white P, which lies higher) and O₂'s fitted energy.", "Another structure of this formula, one from the Materials Project in space group C2, lies 4 meV per atom below the crystal, which counts as a tie, and its volume is about 2% larger.", "The lowest calculated mixture of competing phases rests on the fitted energy of Mo, with which that metal's compounds are usually off by 0.1 eV for each of its atoms, and seldom by over 0.3. Alloys and other metal-rich compounds of Mo are left out in r²SCAN+U, and one of them might lower the mixture.", "The magnetic order is undecided, since the lowest states are too close to rank with confidence.", "Occupations of the d shells' natural orbitals, out of 1 for each spin, with U = 2.7 eV on Mo: Mo1, majority 0.99 × 2, 0.98, 0.94, 0.21 and minority 0.17, 0.08, 0.06, 0.04, 0.03; Mo2, majority 0.99 × 3, 0.93, 0.22 and minority 0.18, 0.07, 0.06, 0.04, 0.03; Mo3, majority 0.99, 0.98 × 2, 0.27, 0.25 and minority 0.23, 0.22, 0.10, 0.09, 0.08; Mo4, majority 0.98 × 3, 0.26 × 2 and minority 0.23 × 2, 0.09, 0.08, 0.07.", "The electrons with a U may settle in several states, and this is the lowest that a search found in this cell.", "The band gap runs from the top of the valence bands at the zone-boundary point k = (0, 0, 0.5) in the minority spin to the bottom of the conduction bands at Γ in the other. The least direct gap within one spin lies at Γ. Here k is in the reciprocal axes of the conventional cell."]}, "run_times": {"relaxation_and_ground_state": ["The learned potential PET-MAD, first guess at the structure, which DFT may not use (43 atoms): 38 s on 4 vCPUs (AMD EPYC).", "r²SCAN+U single point, 98 runs: from 16 s (43 atoms, 18 k-points, light settings) to 7.5 min (86 atoms, 48 k-points, spin-polarised) on 16 vCPUs, summing to 76 min.", "r²SCAN+U search for the lowest filling of the orbitals, 4 runs (43 atoms, 6 k-points, spin-polarised, light settings): 19 s to 4.7 min each on 16 vCPUs (AMD EPYC), summing to 6.5 min.", "r²SCAN+U relaxation, 3 runs (43 atoms, spin-polarised): from 56 s (12 k-points, 8 steps) to 2.2 min (18 k-points, 11 steps) on 16 vCPUs (AMD EPYC), summing to 4.1 min.", "r²SCAN+U single point with band energies, 2 runs (43 atoms, 96 k-points, spin-polarised): 2.5 min (bands at 15 k-points) and 3.9 min (bands at 72 k-points) on 16 vCPUs (AMD EPYC).", "Together these used 25 vCPU-hours."]}}